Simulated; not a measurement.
{"step": "Ir(acac)3* → Ir(CH3C(O)CC(CH3)O)(acac)2* + H*", "covered_by": "CO*, 10 in the cell, or 5.5 a nm²", "abbreviations": {"acac": "acetylacetonate, C5H7O2"}, "face": "Ir(211)", "about": "Part of a network of reactions for the thermal atomic layer deposition of Ir on itself. The slab was cut from the crystal at rev-vdW-DF2's lattice (a = 3.859 Å), and is 8.5 Å thick, with its lowest 50% of atoms held. It has (111) terraces three atoms wide, between (100) steps. In rev-vdW-DF2's tests of this slab with Cl, CO and an adatom, a finer k-mesh than the energies' moved an energy of adsorption by up to 0.008 eV (0.4%), a wider cell (where the site was the same) by 0.009 eV (0.5%), and more held layers by 0.02 eV (1.2%), where the percentages are of those energies' mean size.", "method": "Plane-wave PAW DFT in our DFT code. rev-vdW-DF2 made the structures and vibrations, from starts that learned potentials proposed, and r²SCAN+rVV10, optB88-vdW and RPBE are single points on those structures. optB88-vdW is close kin to rev-vdW-DF2, so their agreement shows little. RPBE has no dispersion, so it binds large fragments too weakly, to the slab and to each other. A star marks what is adsorbed. Energies are electronic, with no zero-point energy unless they say so. PET-MAD ran with D3 dispersion. The slab is Ir120, with its lowest 60 atoms held, in a cell of 1.82 nm² by 30 Å, with a dipole correction. Its k-mesh is 2×2 shifted for structures and 2×2 shifted for energies, which are extrapolated from a Gaussian smearing of 0.2 eV. Each energy had a search for lower electronic states. rev-vdW-DF2's also tested for a magnet, and the other methods have spin only where it found one. In a bond or a structure the slab's atoms are marked (s) and the layer's (l), and z is from the slab's highest atom under the layer alone. Atoms count as bonded within 1.22 times the sum of their covalent radii plus 0.1 Å, and hollows of different stacking aren't told apart. Wavenumbers are with the slab held still, so by the reduced mass the stretch of a bond to one of its atoms is too low, by up to about half where that atom is much the lighter. The layer is held still too, so the stretch of a heavy atom's bond to one of its light atoms can be several times too low. The layer's copies are spectators, and whatever the equation names is added to them. Every structure has that same count, which stay whole on the slab but are arranged anew, and its energy is taken against the layer alone, as its own search arranged it, which needn't be the lowest way. What is added can squeeze the spectators into the rest of a small cell, which can cost more than on a wide face at this coverage. Only a metal atom that is added, bare or in a complex, may bond to spectators, and not if one of its ligands is their like. Any other bond to one counts as another species, and so as another step. Whether such a layer would form, or last at a process's temperature, isn't tested here. Each reactant and product is at its lowest found, in a cell of its own with the whole layer. But Ir(acac)3* was sought by landing the free molecule, so a lower form may lie behind a barrier. A path may pass through such a form, and the values still count from the given one.", "the_layer_alone_in_rev-vdW-DF2": {"copies_by_their_bonds": {"C to 1 Ir": 10}}, "search": "The learned potential PET-MAD began 18 scans and 40 guesses with the bonds half made, tried tops in 64 further arrangements of the spectators, and refined the lowest. A further search put DFT's top on the clean face among the spectators. DFT tried only the lowest few paths, and a lower one may exist. Moves between sites, of the spectators too, are taken to be faster than the step.", "known_errors": ["Against 15 barriers of small molecules on Ru, Rh, Ir and NiAl, derived from measurements (three are those of functionals that match molecular beams, one of them RPBE), the mean absolute error was 0.41 eV (46% of the mean size) in rev-vdW-DF2, 0.50 (55%) in r²SCAN+rVV10, 0.35 (39%) in optB88-vdW and 0.16 (18%) in RPBE. On average rev-vdW-DF2 put the 7 from the gas 0.56 eV (77%) too low, the 5 splittings on the surface 0.29 eV (31%) too low and the 3 recombinations 0.28 eV (22%) too high. In rev-vdW-DF2, 29 differences between them of over 0.2 eV (0.87 on average) were 58% off, and 86% had the right sign. So rev-vdW-DF2 missed our pass mark (0.2 eV and 25%, with differences under 50% off and 85% right in sign). RPBE met it. Trends between faces are barely tested. No measured case had a halogen, a precursor or a large ligand, or was on Mo or a silicide.", "In all 26 whole reactions that were checked against tabulated enthalpies (of metal halides, carbonyls and RuO₄), all four methods put the way from the gaseous precursor to the film too far uphill, by a mean 1.6 to 1.9 eV a molecule (47% to 57% of the mean size). Their spread doesn't show this error, and how it's shared among the steps is unknown.", "That check is of clean faces. Among spectators only two values were checked, water's binding among O on Ru and CO's barrier to burning among O on Rh (with 0.44 of a layer, against the measured 0.5), and the mean absolute error was 0.18 eV (20% of the mean size) in rev-vdW-DF2, 0.33 (37%) in r²SCAN+rVV10, 0.18 (21%) in optB88-vdW and 0.27 (30%) in RPBE. These are too few for a pass.", "A lower arrangement may exist. A fragment that is no step's reactant has seldom had such a start.", "Of 161 random states and tops on covered faces, a search twice as long from another seed found one lower by over 0.1 eV for 29 (18%), by 1.12 eV at most, and only a higher one for 25. It found one for 1 of the 2 that had none.", "In 14 random cases with no spin in the narrower cells, VASP's r²SCAN+rVV10 gave the saddles' heights over their two ends within 0.008 eV of this program's on average (1.0% of their mean size), and 0.04 eV at worst."], "outcome": "The top is a saddle that was converged on DFT's forces, with a negative curvature along its mode. DFT relaxations from its two sides gave the structures before and after it. Those could stop at 0.05 eV/Å, so either may be a shelf and no true minimum.", "top_above_the_reactants_eV": {"covered": {"rev-vdW-DF2": 0.5, "r²SCAN+rVV10": 0.38, "optB88-vdW": 0.55, "RPBE": 1.07, "range": "0.69 eV, 110% of their mean size (0.17 eV without RPBE)"}, "clean": {"rev-vdW-DF2": 0.65, "r²SCAN+rVV10": 0.43, "optB88-vdW": 0.77, "RPBE": 1.73}}, "top_above_the_free_molecule_eV": {"covered": {"rev-vdW-DF2": -1.57, "r²SCAN+rVV10": -2.41, "optB88-vdW": -1.75, "RPBE": 3.15, "range": "5.56 eV, 250% of their mean size (0.84 eV without RPBE)", "signs": "differ, but only by RPBE's"}, "clean": {"rev-vdW-DF2": -2.57, "r²SCAN+rVV10": -3.56, "optB88-vdW": -2.55, "RPBE": 1.39}}, "rise_of_the_top_from_the_clean_face_eV": {"rev-vdW-DF2": 1.01, "r²SCAN+rVV10": 1.14, "optB88-vdW": 0.8, "RPBE": 1.76, "range": "0.96 eV, 82% of their mean size (0.34 eV without RPBE)", "signs": "agree"}, "rates": {"about": "By transition-state theory, at kT/h over the highest in free energy of the top and the two sides, with no tunnelling, diffusion or count of equivalent paths. Where two fragments meet, a constant is per site, and is to be multiplied by both coverages. The adsorbate's atoms vibrate harmonically on a rigid slab, with imaginary modes and those under 50 cm⁻¹ raised to that, which understates the entropy of what is loosely bound. They leave out the layer's own vibrations and the entropy of its arrangements. The products apart have no energy here, so no rise to them is counted.", "°C": [200, 300, 400], "forward": {"rev-vdW-DF2_zero_point_change_to_the_top_eV": -0.18, "rev-vdW-DF2_prefactor_over_the_top_at_300_°C_per_s": "6.2e+12", "log10_rate_constant_per_s": {"rev-vdW-DF2": [9.2, 9.9, 10.4], "r²SCAN+rVV10": [10.6, 11.1, 11.4], "optB88-vdW": [8.8, 9.5, 10.1], "RPBE": [3.2, 4.9, 6.2], "range": [7.4, 6.2, 5.2], "range_without_RPBE": [1.8, 1.6, 1.3]}}, "from_the_gas": {"about": "Of an ideal gas that is trapped at every collision, and then either leaves or takes this step, on 15 sites a nm². It assumes a free way to where the path begins, which may be a ready hole in the layer, so the real chance may be orders of magnitude lower.", "collisions_per_site_and_s_at_10_Pa": [3600.0, 3300.0, 3100.0], "log10_chance_per_collision_if_the_way_in_is_free": {"rev-vdW-DF2": [0.0, 0.0, 0.0], "r²SCAN+rVV10": [0.0, 0.0, 0.0], "optB88-vdW": [0.0, 0.0, 0.0], "RPBE": [-41.1, -35.4, -31.4], "range": [41.1, 35.4, 31.4], "range_without_RPBE": [0.0, 0.0, 0.0]}}}, "in_rev-vdW-DF2": {"apart": {"Ir(acac)3*": "C to 1 Ir (×3); O to 1 Ir"}, "along_the_path": {"before": {"eV_against_the_top_on_the_structures_mesh": -0.31, "parting_C8–H9_Å": 1.15, "bonded": "C to 1 Ir (×4); O to 1 Ir (×2)"}, "top": {"eV_against_the_top_on_the_structures_mesh": 0.0, "parting_C8–H9_Å": 1.58, "bonded": "C to 1 Ir (×3); O to 1 Ir (×2); C to 2 Ir; H to 1 Ir"}, "after": {"eV_against_the_top_on_the_structures_mesh": -0.38, "parting_C8–H9_Å": 2.61, "bonded": "C to 1 Ir (×3); O to 1 Ir (×2); C to 2 Ir; H to 1 Ir"}}, "at_the_top": {"bonds_to_the_slab_Å": {"C6–Ir(s)": [2.14], "O7–Ir(s)": [2.13], "C8–Ir(s)": [2.06, 2.28], "H9–Ir(s)": [1.66], "C20–Ir(s)": [2.34], "O21–Ir(s)": [2.04], "C22–Ir(s)": [2.21]}, "own_bonds_Å": {"C2–C6": 1.51, "Ir1–O7": 2.09, "C6–O7": 1.46, "C6–C8": 1.53, "C8–C10": 1.46, "C10–C11": 1.5, "Ir1–O15": 2.03, "C10–O15": 1.28, "C16–C20": 1.5, "Ir1–O21": 2.07, "C20–O21": 1.39, "C20–C22": 1.44, "C22–C24": 1.46, "C24–C25": 1.49, "Ir1–O29": 2.0, "C24–O29": 1.27, "C30–C34": 1.5, "Ir1–O35": 2.0, "C34–O35": 1.29, "C34–C36": 1.4, "C36–C38": 1.41, "C38–C39": 1.5, "Ir1–O43": 2.0, "C38–O43": 1.29}, "bader_charge_e": -0.16, "bader_charges_e": {"Ir1": 1.56, "C2": 0.04, "C6": 0.33, "O7": -0.91, "C8": -0.23, "C10": 0.76, "C11": 0.02, "O15": -1.05, "C16": 0.05, "C20": 0.43, "O21": -0.98, "C22": -0.1, "C24": 0.78, "C25": 0.01, "O29": -1.04, "C30": 0.03, "C34": 0.7, "O35": -1.05, "C36": -0.04, "C38": 0.73, "C39": 0.02, "O43": -1.03}, "work_function_eV": {"the_layer_alone": 6.26, "with_it": 4.67}, "wavenumbers_cm-1": "798i 26 34 46 55 69 73 78 83 89 94 102 123 127 142 166 169 173 188 196 203 226 228 235 239 248 261 266 281 288 294 307 314 338 344 383 400 400 437 439 471 471 480 531 533 540 562 577 611 624 631 647 653 679 689 700 744 784 792 823 832 902 920 926 947 962 982 990 991 997 1001 1002 1006 1016 1017 1022 1046 1114 1130 1193 1197 1242 1262 1265 1330 1340 1343 1350 1352 1353 1374 1379 1391 1396 1407 1408 1410 1412 1414 1419 1420 1428 1432 1442 1449 1479 1512 1530 1912 2924 2932 2936 2953 2957 2961 2997 3004 3005 3008 3022 3033 3054 3058 3059 3061 3064 3067 3114 3147", "to_the_nearest_spectators_Å": ["H3–C(l) 2.32", "H17–O(l) 2.39", "H23–C(l) 2.54"], "structure_Å": "Ir1 0.00 0.00 2.85; C2 -0.94 -3.44 2.22; H3 -0.74 -4.51 2.14; H4 -0.76 -3.13 3.26; H5 -1.99 -3.26 1.98; C6 -0.07 -2.64 1.29; O7 -0.56 -1.26 1.28; C8 1.44 -2.68 1.47; H9 1.88 -4.19 1.64; C10 2.08 -2.13 2.66; C11 3.42 -2.61 3.12; H12 4.08 -2.78 2.26; H13 3.87 -1.89 3.81; H14 3.30 -3.58 3.63; O15 1.51 -1.24 3.39; C16 2.64 3.12 2.59; H17 2.59 4.21 2.69; H18 3.51 2.86 1.97; H19 2.79 2.67 3.59; C20 1.38 2.57 2.01; O21 1.41 1.18 1.91; C22 0.12 3.25 2.14; H23 0.16 4.23 2.63; C24 -1.19 2.61 2.27; C25 -2.40 3.47 2.36; H26 -2.64 3.63 3.43; H27 -3.26 2.97 1.90; H28 -2.24 4.45 1.90; O29 -1.40 1.37 2.43; C30 0.31 2.23 6.47; H31 -0.27 2.22 7.40; H32 1.38 2.06 6.70; H33 0.24 3.23 6.01; C34 -0.16 1.20 5.49; O35 0.50 1.20 4.38; C36 -1.23 0.35 5.81; H37 -1.68 0.50 6.79; C38 -1.78 -0.68 5.03; C39 -2.94 -1.48 5.55; H40 -3.87 -1.10 5.10; H41 -2.84 -2.53 5.23; H42 -3.02 -1.42 6.64; O43 -1.40 -1.02 3.85; Ir(s) -0.02 -3.29 -0.75; Ir(s) -0.50 -0.66 -0.76; Ir(s) 2.05 -1.53 -0.12; Ir(s) 2.39 -4.20 0.06; Ir(s) 0.75 3.70 0.07; Ir(s) 1.44 1.08 -0.13; C(l) 0.07 -6.43 1.13; O(l) 4.36 5.78 2.33; C(l) 0.64 6.59 1.84"}}, "notes": ["In RPBE the reactant lies above the free molecule at this structure, so barriers and rates from that state mean little there."], "doubts": ["The barrier to getting through the layer from the gas has no estimate here, and may be what limits this step."], "run_times": ["a search for a fragment's layers with the learned potential PET-MAD (196 atoms): 5,091 s on 16 vCPUs (AMD EPYC).", "anneals by molecular dynamics, and relaxations with a learned potential, and not DFT (140 atoms): 87 s on one shared H100.", "relaxations with a learned potential, and not DFT (140 atoms): 1 s on one shared H100.", "rev-vdW-DF2 relaxation of a slab in our DFT code, 4 runs (140 atoms): 202 to 632 s each on 16 vCPUs (AMD EPYC).", "rev-vdW-DF2 single point on a slab in our DFT code, with a search for lower electronic states, 4 runs (140 to 183 atoms): 143 to 1,140 s each on 16 vCPUs (AMD EPYC, Intel Xeon).", "a search for a fragment's poses with the learned potential PET-MAD (163 atoms): 3,095 s on 16 vCPUs (AMD EPYC).", "a search for a step's saddles with the learned potential PET-MAD, 3 runs (163 to 183 atoms): 686 to 3,049 s each on 16 vCPUs (AMD EPYC, Intel Xeon).", "a search for a fragment's poses among spectators with the learned potential PET-MAD (183 atoms): 981 s on 16 vCPUs (AMD EPYC).", "rev-vdW-DF2 search for a saddle and its ends in our DFT code, with the learned potential PET-MAD choosing the steps, 2 runs (183 atoms): 2,943 to 3,197 s each on 16 vCPUs (Intel Xeon).", "r²SCAN+rVV10 single point on a slab in our DFT code, with a search for lower electronic states, 2 runs (140 to 183 atoms): 378 to 504 s each on 16 vCPUs (AMD EPYC, Intel Xeon).", "optB88-vdW single point on a slab in our DFT code, with a search for lower electronic states, 2 runs (140 to 183 atoms): 98 to 535 s each on 16 vCPUs (AMD EPYC, Intel Xeon).", "RPBE single point on a slab in our DFT code, with a search for lower electronic states, 2 runs (140 to 183 atoms): 92 to 115 s each on 16 vCPUs (AMD EPYC).", "rev-vdW-DF2 force constants of an adsorbate by finite differences in our DFT code, 8 runs (183 atoms): 1,715 to 5,277 s each on 16 vCPUs (AMD EPYC, Intel Xeon)."]}